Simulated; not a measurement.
{"formula": "LiCaAs", "space_group": "Pnma", "property": "spin–orbit splittings at the band edges", "method": {"name": "r²SCAN with spin–orbit coupling", "program": "dft", "known_error": "In our tests on 11 semiconductors with no atom heavier than tellurium, r²SCAN's split-off energies were typically 5% under the measured ones (in Carrier and Wei, arXiv:cond-mat/0403409), while its gaps are usually too narrow, and its spin splittings have had only one test against measurement (Sakano et al., arXiv:1205.3005)."}, "notes": ["The bands, and so the gap, were made self-consistent with spin–orbit coupling, with no atom moved.", "The crystal has an inversion, which with time reversal keeps every level twofold, so no band's spins are split.", "The remaining notes are on the crystal's structure and ground state.", "The gap in r²SCAN is typically 20 to 30% too narrow, by our tests."], "structure": {"cell": {"a": 7.225, "b": 4.301, "c": 7.905}, "sites": [["Li", "4c", 0.1468, 0.25, 0.0679], ["Ca", "4c", 0.0153, 0.25, 0.6968], ["As", "4c", 0.268, 0.25, 0.3966]], "relaxed_in": "r²SCAN", "starting_structure": "a calculated one from the Materials Project"}, "values": {"r²SCAN_gap_without_the_coupling_eV": 1.55, "r²SCAN_gap_with_the_coupling_eV": 1.49, "valence_top_at": "Γ", "conduction_bottom_at": "Γ", "valence_split_off_energy_eV": 0.26, "valence_spin_splitting_meV": 0, "valence_spin_splitting_coefficient_α_eV_Å": 0, "conduction_spin_splitting_meV": 0, "conduction_spin_splitting_coefficient_α_eV_Å": 0}, "ground_state": {"method": "r²SCAN", "program": "dft", "energy_above_hull_meV_per_atom": 0, "magnetic_order": "none"}, "notes_on_the_results": {"notes": ["Without the coupling, the valence edge at Γ has three levels within 164 meV. With it, the second pair of levels there lies 96 meV lower than the first, and the third 335 meV lower. That fits one threefold level which the crystal field has split, with a split-off energy of 262 meV, though the levels' orbitals weren't examined.", "Without the coupling, the conduction edge isn't a threefold level that lies clear of the other bands, so it gets no split-off energy."]}, "run_times": {"this_property": ["r²SCAN+SOC single point with band energies (12 atoms, 54 k-points, with a search for the band edges over many further k-points): 11 s on 16 vCPUs (AMD EPYC)."]}}